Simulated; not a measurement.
{"subject": "Diffusion of one Co adatom on Al(111) with Pt in a quarter of its top layer", "series": ["Adatoms on Al(111) with Pt in a quarter of its top layer, in which the adatom changes", "Co adatoms on Al(111), with a solute in a quarter of its top layer, in which the solute changes"], "substrate": "The cell has Al₆₀Pt₄ and one adatom, in 11.28 × 11.28 Å at 60°, and is 22.4 Å high. It was cut from the fcc crystal (a = 3.990 Å in r²SCAN+rVV10), with close-packed rows along x, and its lowest 32 atoms are held. The added element's arrangement is a chosen model, p(2×2), and wasn't compared with others, such as mixed, clustered or misfitted ones. The clean slab was relaxed in each semilocal method, also from one random shake, which found nothing lower by over 0.02 eV. No other reconstruction was tried, whatever the real face does.", "method": {"r²SCAN+rVV10": "Plane-wave PAW in the DFT code, with a cutoff of 570 eV (the middle of a smooth one), 3 × 3 k-points centred on Γ, Gaussian smearing of 0.15 eV extrapolated to zero, and a dipole correction. Spin is collinear, with a free moment. Each site and saddle is converged to 0.03 eV/Å on DFT's own forces, and each saddle's DFT curvature along its path is negative or nearly zero, unless a doubt says otherwise. Forces had an SCF tolerance of 1e-6 eV an atom, which is looser than the default. Each energy had the default, and the program's search for lower electronic states.", "PBEsol": "Converged in the same way at its own lattice constant (+0.6%), with a cutoff of 420 eV. r²SCAN+rVV10's points didn't give its barriers, so it had a search of its own, from those paths.", "RPBE": "Converged in the same way at its own lattice constant (+1.9%), with a cutoff of 420 eV. r²SCAN+rVV10's points didn't give its barriers, so it had a search of its own, from those paths.", "search": "The learned potential PET-OMat-S v1.0.0, corrected to this case's 63 r²SCAN+rVV10 points, proposed the structures. From 9 unlike places it found 2 sites and traced 1 path between sites, and 5 exchanges with one surface atom, of which DFT followed the lowest if it came within about 0.6 eV of the hops. Every energy here is DFT's, but which sites a saddle joins, and the stability of each point in other directions, rest on that corrected potential.", "left_out": "The energies have no zero-point or thermal part, and no spin–orbit coupling. The cell is neutral, and the surface has no defects but those named."}, "known_errors": ["No measurement on a strained, capped, alloyed or partly covered metal was compared. Against 87 measured barriers on flat faces, mostly of metals, r²SCAN+rVV10's median error is 26% (0.08 eV), more often too high than too low, which misses our mark of 20%. Between cases that share an adatom or a substrate and differ by over 0.1 eV, it has the right order in 169 of 186 pairs, with a mean error of 47% of the mean difference. The measurements have errors too, and those of different laboratories sometimes differ severalfold. On the 67 that all three have, the median errors are 25% in r²SCAN+rVV10, 26% in PBEsol and 19% in RPBE.", "Against 26 measured adsorption energies of metal atoms, nearly all on metals, r²SCAN+rVV10's median error is 26% (0.53 eV; always guessing the measured median gives 15%), and it binds too strongly in 21. That misses our mark of 10%.", "A harder search from other starts, begun on another potential, was made for 24 random cases of this sort. It changed none of 31 barriers by over 0.03 eV, and 2 more had a value in only one of the searches. Rearranged structures are only met by chance, and it met one over 0.1 eV below the usual search's lowest in 1 of those cases. In one its lowest site was 1.6 eV (20%) higher.", "In 15 random cases on flat metals, two more layers with a finer k-mesh and more vacuum changed barriers by a mean of 0.01 eV (2% of their mean size) and at most 0.03 eV, and adsorption energies by a mean of 0.04 eV (1% or less of their mean size) and at most 0.14 eV. In 1 case the larger cell gave no barrier. In one more the two cells' lowest sites were unlike structures, 2.8 eV apart.", "In 11 random cases on flat metals, a wider cell changed barriers by a mean of 0.01 eV (3% of their mean size) and at most 0.07 eV, and adsorption energies by a mean of 0.04 eV (1% of their mean size) and at most 0.11 eV. In one more the two cells' lowest sites were unlike structures, 1.1 eV apart."], "meanings": "An adsorption energy is from the clean slab and the free atom, and is negative where the atom binds. A barrier for hopping is the highest saddle on the lowest route that was found from the adatom's lowest site to a copy of it, less that site's energy. A structure counts as rearranged, and not as a site, if an atom of the slab has left its place, or if the adatom lies over 2 Å below where it would touch the slab from above (by covalent radii). In an exchange the adatom takes a surface atom's place, and that atom becomes the adatom. Its barrier also counts from the lowest site.", "doubts": ["Some of these results are doubtful; see the notes after them."], "energies_eV": {"barrier for exchange with a surface atom": {"r²SCAN+rVV10": 0.038, "PBEsol": 0.079}, "adsorption energy": {"r²SCAN+rVV10": -2.973, "PBEsol": -4.286, "RPBE": -3.212}, "energy after an exchange, from the adatom's lowest site": {"r²SCAN+rVV10": -1.871}}, "not_found": ["PBEsol has no barrier for hopping in the easiest direction, as it didn't converge on a saddle at the top of the path.", "RPBE has no barrier for hopping in the easiest direction, as it didn't converge on a saddle at the top of the path.", "The barrier for hopping in the easiest direction isn't given in r²SCAN+rVV10, as r²SCAN+rVV10's lowest route runs below the site from which it starts, by 0.76 eV on the corrected potential, so the atom may be trapped on the way. That route's top lies 0.10 eV above the site.", "RPBE has no barrier for exchange with a surface atom, as it didn't converge on a saddle at the top of the path.", "The adsorption energy in the rearranged structure isn't given in r²SCAN+rVV10, as a structure that it uses has a whole endless row of the surface slid along, which only so small a cell allows."], "agreement_between_methods": ["The adsorption energy spans 1.313 eV among these 3 methods, or 38% of their mean size.", "They agree on the sign of each energy that more than one of them gives."], "routes_in_r²SCAN+rVV10": {"barrier for exchange with a surface atom": "On the corrected potential the Pt atom that is pushed out ends 6.7 Å from where the adatom was."}, "sites_and_saddles_in_r²SCAN+rVV10": {"lowest site": {"place": "an fcc hollow (above no atom of the second layer)", "nearest_neighbours_A": "3 Al at 2.43", "height_over_the_clean_slab's_outermost_atom_A": 1.79, "most_displaced_atom_of_the_slab": "Al, by 0.09 Å", "adatom's_Hirshfeld_moment_muB": 2.05, "cell's_moment_muB": 2.16, "change_in_the_work_function_eV": -0.21, "atoms_around_the_adatom_A": "Co 0.00 0.00 0.00; Al -1.47 -0.86 -1.72; Al 0.01 1.71 -1.72; Al 1.49 -0.85 -1.72; Pt -2.84 1.64 -2.03; Pt 0.01 -3.29 -2.03; Pt 2.86 1.64 -2.03"}, "saddle of the hop, whose barrier isn't given": {"energy_over_the_lowest_site_eV": 0.104, "place": "a bridge", "nearest_neighbours_A": "1 Al at 2.27, 1 Al at 2.28, 1 Al at 2.54", "height_over_the_clean_slab's_outermost_atom_A": 1.52, "most_displaced_atom_of_the_slab": "Al, by 0.56 Å", "adatom's_Hirshfeld_moment_muB": 1.71, "cell's_moment_muB": 1.79, "change_in_the_work_function_eV": -0.12, "adatom's_rough_share_of_the_motion_along_the_path": 0.72, "atoms_around_the_adatom_A": "Co 0.00 0.00 0.00; Al -0.69 -1.58 -1.48; Al 0.48 1.63 -1.51; Al -2.12 0.74 -1.18; Pt 2.10 -1.37 -1.69; Al -0.74 0.37 -3.75; Al 3.40 1.17 -1.48"}, "saddle of the exchange": {"energy_over_the_lowest_site_eV": 0.038, "nearest_neighbours_A": "1 Al at 2.26, 1 Al at 2.27, 1 Al at 2.49", "height_over_the_clean_slab's_outermost_atom_A": 1.53, "most_displaced_atom_of_the_slab": "Al, by 0.30 Å", "adatom's_Hirshfeld_moment_muB": 1.5, "cell's_moment_muB": 1.47, "change_in_the_work_function_eV": -0.16, "adatom's_rough_share_of_the_motion_along_the_path": 0.68, "atoms_around_the_adatom_A": "Co 0.00 0.00 0.00; Al -1.67 -0.10 -1.53; Al 1.66 -0.15 -1.54; Al 0.04 2.13 -1.28; Pt 0.01 -2.63 -1.73; Al -0.01 -0.95 -3.70; Pt 2.91 2.34 -1.79; Al -2.85 -2.63 -1.52; Pt -2.97 2.33 -1.79; Al 2.87 -2.65 -1.52"}, "end of the exchange": {"energy_over_the_lowest_site_eV": -1.871, "nearest_neighbours_A": "1 Al at 2.31, 1 Al at 2.32, 2 Al at 2.34, 1 Al at 2.38, 1 Al at 2.41, 1 Al at 2.54", "height_over_the_clean_slab's_outermost_atom_A": -0.62, "most_displaced_atom_of_the_slab": "Pt, by 3.91 Å, with its neighbours 2 Al at 2.40, 1 Al at 2.42, 1 Al at 2.43 Å", "adatom's_Hirshfeld_moment_muB": 0.0, "change_in_the_work_function_eV": 0.14, "atoms_around_the_adatom_A": "Co 0.00 0.00 0.00; Al -0.58 2.08 0.81; Al -0.33 -1.46 -1.78; Al -2.18 -0.31 0.79; Al 1.13 1.11 -1.72; Al 2.06 0.82 0.86; Al -0.06 -2.29 0.76; Al -1.63 1.02 -1.65; Al 2.30 -1.34 -1.01; Al -3.16 -1.43 -1.71; Al -0.27 0.23 -3.91; Al -0.25 3.53 -1.72"}, "other site 1": {"energy_over_the_lowest_site_eV": 0.022, "place": "an hcp hollow (above an atom of the second layer)", "nearest_neighbours_A": "3 Al at 2.26", "height_over_the_clean_slab's_outermost_atom_A": 1.62, "most_displaced_atom_of_the_slab": "Al, by 0.29 Å", "adatom's_Hirshfeld_moment_muB": 1.1, "cell's_moment_muB": 0.87, "change_in_the_work_function_eV": -0.13, "atoms_around_the_adatom_A": "Co 0.00 0.00 0.00; Al -1.35 1.05 -1.48; Al -0.25 -1.69 -1.48; Al 1.59 0.63 -1.48; Al 0.00 0.00 -3.86; Pt -0.14 3.48 -1.88; Pt 3.08 -1.63 -1.88; Pt -2.95 -1.86 -1.88"}, "rearranged structure": {"energy_over_the_lowest_site_eV": -2.799, "place": "beneath the surface", "nearest_neighbours_A": "1 Al at 2.30, 1 Al at 2.31, 1 Al at 2.35, 1 Al at 2.37, 1 Al at 2.41, 1 Al at 2.51, 1 Al at 2.64, 1 Pt at 2.77", "height_over_the_clean_slab's_outermost_atom_A": -0.56, "most_displaced_atom_of_the_slab": "Al, by 2.33 Å, with its neighbours 1 Pt at 2.48, 1 Al at 2.67, 2 Al at 2.73 Å", "adatom's_Hirshfeld_moment_muB": 0.0, "change_in_the_work_function_eV": -0.06, "atoms_around_the_adatom_A": "Co 0.00 0.00 0.00; Al -0.21 2.14 0.84; Al 0.29 -1.41 -1.81; Al -2.19 0.24 0.80; Al 1.97 0.57 1.18; Al -1.25 1.19 -1.68; Al 1.58 1.12 -1.60; Al -0.23 -2.55 0.64; Pt 2.09 -1.80 0.27; Al -2.55 -1.30 -1.62; Al 3.16 -1.26 -1.84; Al 0.28 3.57 -1.75; Al 0.23 0.31 -3.97; Al -2.87 -2.87 0.65"}}, "in_the_other_searches": {"PBEsol": {"lowest site": {"place": "an hcp hollow (above an atom of the second layer)", "nearest_neighbours_A": "3 Al at 2.24", "size_of_the_adatom's_moment_muB": 0.0}}, "RPBE": {"lowest site": {"place": "an hcp hollow (above an atom of the second layer)", "nearest_neighbours_A": "1 Al at 2.28, 2 Al at 2.29", "size_of_the_adatom's_moment_muB": 0.3}}}, "clean_surface": {"work_function_eV": {"r²SCAN+rVV10": 4.16, "PBEsol": 4.12, "RPBE": 3.97}, "top_layer's_d_band_centre_from_the_Fermi_level_eV": {"r²SCAN+rVV10": {"Pt": -3.41}}}, "free_atom": {"moment_muB": {"r²SCAN+rVV10": 3.0, "PBEsol": 3.0, "RPBE": 3.0}}, "notes_on_the_results": {"doubts": ["r²SCAN+rVV10 converged on a lower minimum than the one given, which the search's last paths don't include, so it may have missed a lower site.", "PBEsol converged on a lower minimum than the one given, which the search's last paths don't include, so it may have missed a lower site.", "RPBE converged on a lower minimum than the one given, which the search's last paths don't include, so it may have missed a lower site.", "The search met a structure in which the atom has gone beneath the surface, or displaced or reacted with its atoms, and which is 2.80 eV lower in r²SCAN+rVV10, 3.08 eV lower in PBEsol and 2.53 eV lower in RPBE. So any barriers are those of a metastable adatom, and the barrier to that structure, which wasn't calculated, may be lower.", "In PBEsol and RPBE a path between sites that is lower than the hop leads down into a rearranged structure, on the corrected potential. It wasn't counted as a hop, so the atom may well sink or react before it hops, and no rates are given.", "The methods give the adatom unlike spins at its lowest site, with 2.0 μB in r²SCAN+rVV10, 0.0 μB in PBEsol and 0.3 μB in RPBE."]}, "run_times": ["r²SCAN+rVV10 relaxation of a bulk metal in the DFT code (1 atoms): 7 s on 8 vCPUs (AMD EPYC).", "r²SCAN+rVV10 relaxation of a clean slab (64 atoms): 173 s on 16 vCPUs (AMD EPYC).", "search for sites and paths on the learned potential PET-OMat-S v1.0.0 (65 atoms): 490 s on 8 vCPUs (AMD EPYC).", "r²SCAN+rVV10 single points that steer the search in the DFT code, 13 runs (65 atoms): 12 to 22 s each on one H100.", "search for sites and paths on the learned potential PET-OMat-S v1.0.0, corrected to the DFT points so far, 28 runs (65 atoms): 369 to 3,345 s each on 8 vCPUs (AMD EPYC, Intel Xeon).", "r²SCAN+rVV10 points that settle a minimum, and its search for lower states, in the DFT code, 7 runs (65 atoms): 32 to 124 s each on one H100.", "r²SCAN+rVV10 points that settle a saddle, and its search for lower states, in the DFT code, 3 runs (65 atoms): 48 to 65 s each on one H100.", "r²SCAN+rVV10 single point of a clean slab, with the search for lower states, in the DFT code (64 atoms): 22 s on one H100.", "r²SCAN+rVV10 states of a free atom in the DFT code (1 atoms): 275 s on 8 vCPUs (AMD EPYC).", "r²SCAN+rVV10 single points for the adatom's vibrations in the DFT code, 2 runs (65 atoms): 32 to 34 s each on one H100.", "PBEsol relaxation of a bulk metal in the DFT code (1 atoms): 5 s on 8 vCPUs (AMD EPYC).", "PBEsol relaxation of a clean slab, 2 runs (64 atoms): 11 to 23 s each on one H100.", "PBEsol single point of a clean slab, with the search for lower states, in the DFT code (64 atoms): 16 s on one H100.", "PBEsol states of a free atom in the DFT code (1 atoms): 26 s on 8 vCPUs (AMD EPYC).", "PBEsol points that settle a saddle, and its search for lower states, in the DFT code, 16 runs (65 atoms): 26 to 99 s each on one H100.", "PBEsol points that settle a minimum, and its search for lower states, in the DFT code, 9 runs (65 atoms): 25 to 66 s each on one H100.", "PBEsol single points that steer the search in the DFT code, 9 runs (65 atoms): 9 to 23 s each on one H100.", "RPBE relaxation of a bulk metal in the DFT code (1 atoms): 6 s on 8 vCPUs (AMD EPYC).", "RPBE relaxation of a clean slab, 2 runs (64 atoms): 12 to 19 s each on one H100.", "RPBE single point of a clean slab, with the search for lower states, in the DFT code (64 atoms): 19 s on one H100.", "RPBE states of a free atom in the DFT code (1 atoms): 30 s on 8 vCPUs (AMD EPYC).", "RPBE points that settle a saddle, and its search for lower states, in the DFT code, 20 runs (65 atoms): 19 to 78 s each on one H100.", "RPBE points that settle a minimum, and its search for lower states, in the DFT code, 13 runs (65 atoms): 23 to 61 s each on one H100.", "RPBE single points that steer the search in the DFT code, 15 runs (65 atoms): 8 to 23 s each on one H100.", "search for sites and paths on the learned potential PET-OMat-S v1.0.0, corrected to the DFT points so far (65 atoms): 564 s on 16 vCPUs (Intel Xeon)."]}